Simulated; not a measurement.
{"property": "hyperfine couplings of a paramagnetic defect, as ESR and ENDOR would see them", "host": "silicon", "formula": "Si", "defect": "Au on a site of Si next to Se on a site of Si", "symbol": "Au_Si–Se_Si", "charge": 1, "spin_S": "1", "method": "Every coupling is calculated by DFT, and not measured, in the plane-wave PAW program VASP 6.6.1 (a patched build), with the tensors as in Szász, Hornos, Marsman and Gali (Phys. Rev. B 88, 075202). Each is under its method's name: the screened hybrid HSE06; DD-PBE0, an unscreened hybrid with a share of 1/ε∞ = 0.089 of exact exchange (with ε∞ from HSE06 in our DFT code); the meta-GGA r²SCAN; or the GGA PBEsol. With less exact exchange a trapped carrier tends to spread further. The cell has 216 sites, on r²SCAN's lattice from our DFT code, with the Γ point alone, a cutoff of 400 eV and the PAW files Au, Se_GW and Si_GW. The starting structure and the spin came from an earlier search over sites, shapes and spins, in r²SCAN and HSE06 in our DFT code. HSE06 relaxed it at that spin, aiming at forces under 0.05 eV/Å. Each method was then made self-consistent at that one structure and spin, from HSE06's orbitals. To show the one k-point's error, which is probably smaller in the hybrids, PBEsol was also run on a 2×2×2 Monkhorst–Pack mesh. The contact term includes VASP's perturbative term for the core's polarisation at Au, which VASP finds with a GGA's potential in every method. It leaves out the frozen core's polarisation at Se and Si. No quadrupole coupling is given for Au, as the field gradient there depends too much on the PAW file or on spin–orbit coupling. No zero-field splitting is given, since this method can't give one for spins on heavier atoms or on separate anions. The calculation is scalar-relativistic, with no spin–orbit coupling, and so has no g shift and no orbital term. It has no vibrations either. Nuclear spins, moments and abundances are from EasySpin's table, after Stone (IAEA INDC(NDS)-0658 and 0650).", "lab_check": "For transition-metal guests' own nuclei, the method missed its check against 28 measured couplings: HSE06's median error in a coupling's size was 39%, with 8 within 30%. DD-PBE0's was 39%, r²SCAN's 51% and PBEsol's 48%. Even the 16 d³ and d⁵ ions of V to Fe, which have little orbital moment, were all too small in size in HSE06, by 30 to 57%. The 5 d⁷ and d⁸ ions of Co, Ni and Cu, whose orbital term is left out, were all too large, by 15 to 216%. For nuclei other than transition-metal guests' own, the method passed its check against 73 measured couplings of 45 centres: HSE06's median error in a coupling's size was 7%, with 65 within 30%. DD-PBE0's was 7%, r²SCAN's 10% and PBEsol's 19%. HSE06's median error in 16 measured quadrupole couplings' sizes was 8%, and 58 of 71 centres had the point group of their source's model. Signs weren't checked, and many of the measured values were read from abstracts or from others' tables. Another 8 measured centres have no finished calculation.", "known_error": "In tests in HSE06 on a few centres, the largest coupling of the atom with the most spin changed by up to 7% in a cell twice as large (5 centres, in SiC, AlN, Si₃N₄ and HfO₂), by up to 3% with a higher cutoff and finer grids (9 centres), and by under 1% when relaxed further (10). In the first two of those tests, weaker couplings changed by up to 11% and 6%. All of those were at the Γ point. For five more centres in smaller cells of InGaZnO₄, In₂O₃ and ZnO, three of them at a mean-value point, the higher cutoff and finer grids changed none by over 4%. In narrower gaps the spin reaches further, and the errors are larger: for Se⁺ in Si, in PBEsol, 512 sites on a mesh changed the nearest Si's coupling by about 20%, and a weaker one by over a factor of two. Each PAW file was tested on a few small radicals or free ions, against all-electron X2C in PySCF in the same functional, with the coupling's operator by our own code. Each isotope below has VASP's error in a for the worst test with s-like spin, and for the worst with pure p or d spin, whose a comes from polarisation alone, where there was such a test. Those errors are percentages of the all-electron HSE06 value, and a positive one lies on the side away from zero. With p or d spin, much of r²SCAN's and PBEsol's difference from HSE06 in a is this error in the core's treatment, so b and the atoms' spins compare the functionals more fairly. The field gradients weren't tested in that way. Quadrupole couplings of B, Zn, Ga, Ge and In may be somewhat off. Searching 61 defects again, with three times the random moves, found a lower state at 7 of their 183 stable charges (4%).", "definitions": "Couplings are for H = S·A·I, with the state's whole spin S, and include the sign of the isotope's magnetic moment. The isotropic part a is the contact term. The axial part b is half of the dipolar principal value of largest size, so an axial tensor has a + 2b along its axis and a − b across it. At g = 2, 28.0 MHz splits a line by 1 mT. Vzz is the electric field gradient's principal value of largest size, and η is |Vxx − Vyy|/|Vzz|. In the methods other than HSE06, b and Vzz are from the principal values whose axes lie nearest to HSE06's. An atom's spin is the net spin, in electrons, of all the space that is nearer to it than to any other atom, so a vacancy's is shared among its neighbours. The parts by angular momentum are those within its PAW sphere, which misses much of a diffuse orbital and can take in some of a neighbour's. Places are in Å from the defect's middle. They and the axes are in the Cartesian frame of the primitive cell below. A small v is a vacancy.", "notes": ["Another state, with S = 0, was relaxed too, and in HSE06 lies 0.02 eV above this one, which is too close to tell which is the ground state.", "Spin lies in the d shell of Au. Except in high-spin d⁵ and octahedral d³, the missing orbital term can change its couplings by up to a factor of three, or even their sign."], "structure_in_HSE06": {"in_words": "One Se lies on a 4-fold site of Si, with 3 Si at 2.42 to 2.43 Å and 1 Au at 2.74 Å. One Au lies on a 4-fold site of Si, with 3 Si at 2.40 Å and 1 Se at 2.74 Å. Those two atoms are 2.74 Å apart.", "atoms_as_element_x_y_z_spin": ["Se 0.79 0.79 0.79 0.02", "Au -0.79 -0.79 -0.79 0.37", "Si -2.12 -2.12 0.70 0.26", "Si -2.12 0.70 -2.11 0.26", "Si 0.70 -2.12 -2.11 0.26", "Si 2.15 2.15 -0.70 0.00", "Si -0.70 2.14 2.14 0.00", "Si 2.14 -0.70 2.14 0.00"]}, "spin_on_all_atoms_by_element": {"HSE06": {"Au": 0.37, "Se": 0.02, "Si": 1.61}, "DD-PBE0": {"Au": 0.35, "Se": 0.02, "Si": 1.63}, "r²SCAN": {"Au": 0.35, "Se": 0.02, "Si": 1.63}, "PBEsol": {"Au": 0.31, "Se": 0.02, "Si": 1.67}, "PBEsol on the mesh": {"Au": 0.33, "Se": 0.02, "Si": 1.65}}, "isotopes": {"¹⁹⁷Au": {"I": "3/2", "γ/2π_MHz/T": 0.741, "Q_barn": 0.547, "natural_abundance_percent": 100.0, "tests_on_radicals": {"with pure d spin": {"all_electron_a_in_HSE06_MHz": -179, "VASP's_error_percent": {"HSE06": -9, "PBEsol": 14}}, "with s-like spin": {"all_electron_a_in_HSE06_MHz": 2786, "VASP's_error_percent": {"HSE06": 5, "r²SCAN": 8, "PBEsol": 12}}, "VASP's_error_in_b_in_HSE06_percent": 25}}, "⁷⁷Se": {"I": "1/2", "γ/2π_MHz/T": 8.157, "natural_abundance_percent": 7.63, "tests_on_radicals": {"with s-like spin": {"all_electron_a_in_HSE06_MHz": 1098, "VASP's_error_percent": {"HSE06": 2, "r²SCAN": -3, "PBEsol": 5}}, "with pure p spin": {"all_electron_a_in_HSE06_MHz": -26.3, "VASP's_error_percent": {"HSE06": 36, "r²SCAN": 220, "PBEsol": -86}}, "VASP's_error_in_b_in_HSE06_percent": 2}}, "²⁹Si": {"I": "1/2", "γ/2π_MHz/T": -8.465, "natural_abundance_percent": 4.6832, "tests_on_radicals": {"with s-like spin": {"all_electron_a_in_HSE06_MHz": -416, "VASP's_error_percent": {"HSE06": 1, "r²SCAN": -5, "PBEsol": 2}}, "with pure p spin": {"all_electron_a_in_HSE06_MHz": -145, "VASP's_error_percent": {"HSE06": 3, "r²SCAN": -15, "PBEsol": 8}}, "VASP's_error_in_b_in_HSE06_percent": -1}}}, "about_the_shells": "No symmetry was imposed on the runs. The approximate point group has those of the crystal's operations that keep the nearby atoms within 0.07 Å (0.2 Å in a flexible network, if its bonds match), and the main spins and their couplings within 15%, in HSE06 or on a mesh if one was run. Spins and tensors are averaged over it, since the supercell and its k-point often have less symmetry than the defect. Where they split like nuclei by more than that, the group found is too low. A shell is the nuclei of one element that lie about as far from the defect's middle and whose principal values match within about 5% of the largest, by symmetry or by chance. Its values are their mean, and its place, neighbours and axis are those of one of them. Only the defect's own atoms, those with the most spin and the most strongly coupled are given, and none that lies nearly as close to the defect's image in the next cell. The values are for one frozen structure, whose spin can be gathered on fewer atoms than ESR finds. A real centre that hops or tunnels between like distortions shows their average, and one on another of the host's sites may differ.", "approximate_point_group": "C3v", "shells": [{"nucleus": "¹⁹⁷Au", "count": 1, "role": "the defect's own and the one with the most spin in HSE06", "place_Å": "-0.79 -0.79 -0.79", "neighbours": "3 Si at 2.40 Å and 1 Se at 2.74 Å", "spin_on_each_atom": {"HSE06": 0.374, "DD-PBE0": 0.35, "r²SCAN": 0.351, "PBEsol": 0.314, "PBEsol on the mesh": 0.326}, "spin_in_its_sphere_in_HSE06": {"s": -0.01, "p": 0.18, "d": 0.072}, "isotropic_a_MHz": {"HSE06": -54.5, "DD-PBE0": -39.4, "r²SCAN": -57.3, "PBEsol": -20.0, "PBEsol on the mesh": -20.9}, "core's_part_of_a_in_HSE06_MHz": -3.84, "axial_b_MHz": {"HSE06": -11.4, "DD-PBE0": -10.4, "r²SCAN": -10.7, "PBEsol": -9.09, "PBEsol on the mesh": -9.44}, "principal_values_in_HSE06_MHz": [-77.3, -43.1, -43.1], "axis_of_b_in_HSE06": "0.58 0.58 0.58"}, {"nucleus": "⁷⁷Se", "count": 1, "role": "the defect's own", "place_Å": "0.79 0.79 0.79", "from_the_nearest_atom_with_the_most_spin_Å": 2.74, "neighbours": "3 Si at 2.42 to 2.43 Å and 1 Au at 2.74 Å", "spin_on_each_atom": {"HSE06": 0.017, "DD-PBE0": 0.018, "r²SCAN": 0.016, "PBEsol": 0.02, "PBEsol on the mesh": 0.02}, "spin_in_its_sphere_in_HSE06": {"s": -0.001, "p": -0.001, "d": 0.003}, "isotropic_a_MHz": {"HSE06": -16.9, "DD-PBE0": -13.2, "r²SCAN": -6.68, "PBEsol": -10.1, "PBEsol on the mesh": -9.77}, "axial_b_MHz": {"HSE06": -2.16, "DD-PBE0": -1.98, "r²SCAN": -2.06, "PBEsol": -2.07, "PBEsol on the mesh": -1.41}, "principal_values_in_HSE06_MHz": [-21.2, -14.7, -14.7], "axis_of_b_in_HSE06": "0.58 0.58 0.58"}, {"nucleus": "²⁹Si", "count": 3, "place_Å": "0.70 -2.12 -2.11", "from_the_nearest_atom_with_the_most_spin_Å": 2.4, "neighbours": "3 Si at 2.33 to 2.34 Å and 1 Au at 2.40 Å", "spin_on_each_atom": {"HSE06": 0.264, "DD-PBE0": 0.241, "r²SCAN": 0.249, "PBEsol": 0.211, "PBEsol on the mesh": 0.216}, "spin_in_its_sphere_in_HSE06": {"s": 0.012, "p": 0.096, "d": 0.004}, "isotropic_a_MHz": {"HSE06": -46.1, "DD-PBE0": -38.9, "r²SCAN": -46.8, "PBEsol": -34.2, "PBEsol on the mesh": -38.2}, "axial_b_MHz": {"HSE06": -15.6, "DD-PBE0": -14.1, "r²SCAN": -14.6, "PBEsol": -12.0, "PBEsol on the mesh": -12.1}, "principal_values_in_HSE06_MHz": [-77.2, -30.6, -30.4], "axis_of_b_in_HSE06": "0.62 -0.55 -0.55"}, {"nucleus": "²⁹Si", "count": 6, "place_Å": "3.41 -4.77 -2.04", "from_the_nearest_atom_with_the_most_spin_Å": 5.92, "neighbours": "4 Si at 2.35 to 2.36 Å", "spin_on_each_atom": {"HSE06": 0.034, "DD-PBE0": 0.035, "r²SCAN": 0.036, "PBEsol": 0.034, "PBEsol on the mesh": 0.035}, "spin_in_its_sphere_in_HSE06": {"s": 0.003, "p": 0.014, "d": 0.001}, "isotropic_a_MHz": {"HSE06": -10.9, "DD-PBE0": -10.4, "r²SCAN": -12.9, "PBEsol": -10.8, "PBEsol on the mesh": -12.7}, "axial_b_MHz": {"HSE06": -2.34, "DD-PBE0": -2.32, "r²SCAN": -2.37, "PBEsol": -2.21, "PBEsol on the mesh": -2.11}, "principal_values_in_HSE06_MHz": [-15.6, -8.73, -8.43], "axis_of_b_in_HSE06": "0.61 -0.61 -0.50"}, {"nucleus": "²⁹Si", "count": 6, "place_Å": "-3.41 -0.69 2.04", "from_the_nearest_atom_with_the_most_spin_Å": 3.86, "neighbours": "4 Si at 2.34 to 2.36 Å", "spin_on_each_atom": {"HSE06": 0.042, "DD-PBE0": 0.043, "r²SCAN": 0.041, "PBEsol": 0.044, "PBEsol on the mesh": 0.045}, "spin_in_its_sphere_in_HSE06": {"s": 0.002, "p": 0.011, "d": 0.004}, "isotropic_a_MHz": {"HSE06": -7.35, "DD-PBE0": -7.11, "r²SCAN": -9.58, "PBEsol": -7.57, "PBEsol on the mesh": -9.99}, "axial_b_MHz": {"HSE06": -2.16, "DD-PBE0": -2.12, "r²SCAN": -2.09, "PBEsol": -2.01, "PBEsol on the mesh": -1.93}, "principal_values_in_HSE06_MHz": [-11.7, -5.38, -5.01], "axis_of_b_in_HSE06": "0.64 -0.46 -0.62"}, {"nucleus": "²⁹Si", "count": 3, "place_Å": "-4.79 -4.79 0.68", "from_the_nearest_atom_with_the_most_spin_Å": 5.84, "neighbours": "4 Si at 2.35 to 2.36 Å", "spin_on_each_atom": {"HSE06": 0.019, "DD-PBE0": 0.02, "r²SCAN": 0.021, "PBEsol": 0.021, "PBEsol on the mesh": 0.021}, "spin_in_its_sphere_in_HSE06": {"s": 0.001, "p": 0.008, "d": 0.001}, "isotropic_a_MHz": {"HSE06": -5.89, "DD-PBE0": -5.53, "r²SCAN": -6.87, "PBEsol": -5.31, "PBEsol on the mesh": -6.57}, "axial_b_MHz": {"HSE06": -1.42, "DD-PBE0": -1.47, "r²SCAN": -1.49, "PBEsol": -1.47, "PBEsol on the mesh": -1.41}, "principal_values_in_HSE06_MHz": [-8.73, -4.54, -4.4], "axis_of_b_in_HSE06": "-0.58 -0.58 0.58"}, {"nucleus": "²⁹Si", "count": 6, "place_Å": "4.77 -6.13 -0.67", "from_the_nearest_atom_with_the_most_spin_Å": 7.71, "neighbours": "4 Si at 2.35 to 2.36 Å", "spin_on_each_atom": {"HSE06": 0.015, "DD-PBE0": 0.016, "r²SCAN": 0.016, "PBEsol": 0.017, "PBEsol on the mesh": 0.017}, "spin_in_its_sphere_in_HSE06": {"s": 0.001, "p": 0.006, "d": 0.001}, "isotropic_a_MHz": {"PBEsol": -3.66, "PBEsol on the mesh": -5.93}, "axial_b_MHz": {"HSE06": -1.04, "DD-PBE0": -1.11, "r²SCAN": -1.13, "PBEsol": -1.18, "PBEsol on the mesh": -0.89}, "principal_values_in_HSE06_MHz": [-5.63, -2.58, -2.45], "axis_of_b_in_HSE06": "0.67 -0.66 0.34"}, {"nucleus": "²⁹Si", "count": 3, "place_Å": "-0.69 -3.44 -3.43", "from_the_nearest_atom_with_the_most_spin_Å": 3.74, "neighbours": "4 Si at 2.33 to 2.36 Å", "spin_on_each_atom": {"HSE06": 0.007, "DD-PBE0": 0.009, "r²SCAN": 0.006, "PBEsol": 0.011, "PBEsol on the mesh": 0.011}, "spin_in_its_sphere_in_HSE06": {"s": -0.001, "p": -0.001, "d": 0.002}, "isotropic_a_MHz": {"HSE06": 3.3, "DD-PBE0": 2.63, "r²SCAN": 2.26, "PBEsol": 1.73, "PBEsol on the mesh": 1.59}, "axial_b_MHz": {"HSE06": -0.44, "DD-PBE0": -0.5, "r²SCAN": -0.47, "PBEsol": -0.56, "PBEsol on the mesh": -0.56}, "principal_values_in_HSE06_MHz": [4.09, 3.39, 2.43]}], "agreement_between_methods": {"about": "Each is against HSE06. The overlap is 1 − Σ|s − s′|/Σ(|s| + |s′|) over all atoms, and is 1 where their spins are the same. The counts and the mean are over the shells above that have a principal value of 5 MHz or more in HSE06, and the mean is of the changes' sizes, in the principal value whose axis lies nearest to that of HSE06's largest.", "DD-PBE0": {"overlap_of_the_atoms'_spins": 0.96, "shells_with_the_same_sign_of_a": "7 of 7", "same_strongest_shell": false, "mean_change_in_the_largest_principal_value_percent": 9}, "r²SCAN": {"overlap_of_the_atoms'_spins": 0.96, "shells_with_the_same_sign_of_a": "7 of 7", "same_strongest_shell": true, "mean_change_in_the_largest_principal_value_percent": 17}, "PBEsol": {"overlap_of_the_atoms'_spins": 0.89, "shells_with_the_same_sign_of_a": "7 of 7", "same_strongest_shell": false, "mean_change_in_the_largest_principal_value_percent": 18}}, "host_crystal": {"space_group": "Fd-3m", "primitive_cell_Å": ["0.0000 2.7221 -2.7221", "-2.7221 -2.7221 0.0000", "0.0000 2.7221 2.7221"], "supercell_matrix": [[-3, -6, -3], [-3, 0, 3], [-3, 0, -3]], "nearest_image_Å": 16.3}, "run_times": ["a rough start in PBEsol or PBEsol+U, an HSE06 relaxation, and the couplings in HSE06 and then in the three other methods, and in PBEsol on a mesh, in VASP (216 atoms): 5,387 s on 32 vCPUs (AMD EPYC).", "a rough start in PBEsol or PBEsol+U and an HSE06 relaxation of the other state, in VASP (216 atoms): 2,075 s on 32 vCPUs (AMD EPYC)."]}